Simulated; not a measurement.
{"what": "Decomposition of NbF4 in the gas", "formula": "NbF4", "about": "The first step by which one uncharged molecule falls into two, in the gas, which competes with atomic layer deposition. Routes of several steps, chains of radicals, reactions between molecules and those on surfaces weren't searched, and any of them can be far faster. The molecule is a precursor, a co-reactant or a possible by-product of a cycle that deposits a conductor, and may never have been made. Formulas show which atoms are joined, and no multiple bonds.", "method": {"program": "The DFT code, in Gaussian basis sets, with all electrons and scalar relativity (X2C), but for the values that are marked as in plane waves.", "search": "The learned potential OrbMol-v2 searched each species' shapes, conformers and spins. It also ranked the breaking of every bond outside a ring, and the usual eliminations, in which an atom or group moves through a ring of up to six to another that then leaves. It sought the saddles of up to six with low products. DFT followed the loss of each ligand from a metal, and what the potential found likeliest of the rest. Retro-ene steps, those that break two bonds of a ring, and most within one alkyl group weren't searched.", "structures": "The lowest few forms of each low spin, and the saddles, were relaxed in PBE0-D3(BJ), which also gave the harmonic vibrations. That used x2c-TZVPPall on C and H, and the energies' basis on other atoms.", "energies": "Single points on those structures, each with a search for lower electronic states, in x2c-TZVPPall (quadruple zeta from K on) with added diffuse functions, and with no counterpoise correction. Open shells are unrestricted, and so is a singlet where that lowers it. Each species has the spin that is lowest in ωB97M-V, which is the main method, and a saddle has the molecule's. ωB97M(2) is a double hybrid, which can fail badly for a partly filled d shell.", "CCSD(T)": "On restricted Hartree–Fock orbitals, in x2c-TZVPPall, plus MP2's change on going to x2c-QZVPPall with added diffuse functions. Hf to Hg instead have cc-pwCVTZ-PP and cc-pwCVQZ-PP, with core potentials. The valence is correlated, with any shells just under it. It isn't extrapolated to a complete basis.", "plane_waves": "Four functionals that are used on metals' surfaces are shown for comparison, and enter no rate. They are PAW single points on the same structures and spins, with 10 Å or more between periodic images, and cutoffs centred on 510 or 570 eV. RPBE has no dispersion, and optB88-vdW is close kin to rev-vdW-DF2, so their agreement shows little.", "thermal_terms": "An ideal gas of rigid rotors with unscaled harmonic vibrations, in one conformer. The entropy of modes under about 100 cm⁻¹ is damped by Grimme's formula. All the methods share these terms, and the spin–orbit shift.", "charges_and_bond_orders": "Intrinsic charges come from the DFT code's own form of intrinsic atomic orbitals, and bond orders are Wiberg–Mayer indices in similar orbitals.", "rates": "A channel with a saddle has transition-state theory's rate, with no tunnelling. One without is a rough ceiling, as no path was calculated: the equilibrium constant, times the rate at which its products would rejoin at every collision of hard spheres 5 Å across. That ceiling and kT/h cap every channel. A barrier to rejoining, a change of spin or the need to line up can make the real rate lower by powers of ten. Each is then slowed to 100 Pa of N2 by Lindemann and Hinshelwood's formula, with strong collisions and harmonic states. They're forward rates alone, and an error of 10 kJ/mol changes one 8-fold at 300 °C. The shared entropies' error can be tenfold too, and isn't in the spread."}, "check_against_measurements": "On 30 measured transition metals' bond enthalpies (nearly all to F, Cl or methyl, and none of them to Zr or Hf), ωB97M-V is off by a mean of 18 kJ/mol (4.8%), and passes the marks that were set beforehand. Those had too few cases like this molecule's fastest channel to check it. Against 5 measured rates of silanes' and aluminium alkyls' eliminations at high pressure, the rates were off by a mean factor of 18.1 in ωB97M-V, 19.8 in PBE0-D3(BJ) and 86.0 in r²SCAN-D4. As free-energy barriers, in ωB97M-V, 8 differences between them of over 0.2 eV (0.68 on average) were 29% off, and 100% had the right sign. So ωB97M-V missed our pass mark (tenfold, with differences under 50% off and 85% right in sign). No transition metal's rate was checked, nor the slowing at low pressure.", "searched": {"starts_of_the_molecule": 20, "channels_ranked_by_the_learned_potential": 2, "saddles_sought": 0, "saddles_that_it_found": 0}, "doubts": ["Some of these results are doubtful; see the notes after them."], "channels": [{"reaction": "NbF4 → NbF3 + F", "how": "a ligand leaves the metal", "products_less_the_molecule": {"enthalpy_at_298_K_kJ_per_mol": {"ωB97M-V": 553.3, "PBE0-D3(BJ)": 544.5, "r²SCAN-D4": 566.4, "ωB97M(2)": 552.4, "CCSD(T)": 549.8}, "agreement": "They agree on its sign, and span 22 kJ/mol, or 4% of ωB97M-V's.", "the_same_in_plane_waves": {"rev-vdW-DF2": 593.2, "r²SCAN+rVV10": 570.7, "optB88-vdW": 586.9, "RPBE": 553.1}, "spin–orbit_shift_within_those_kJ_per_mol (self-consistent two-component PBE0's)": -2.0, "PBE0-D3(BJ)_entropy_at_298_K_and_1_bar_J_per_mol_K": 147}, "ceiling_on_the_forward_rate_at_300_°C": {"log10_per_s_in_100_Pa_of_N2": {"ωB97M-V": -33.2, "PBE0-D3(BJ)": -32.4, "r²SCAN-D4": -34.4, "ωB97M(2)": -33.1, "CCSD(T)": -32.9}, "in_ωB97M-V": {"at_high_pressure": {"log10_per_s": -32.9, "Arrhenius_energy_kJ_per_mol": 550, "log10_of_the_prefactor_per_s": 17.2}, "log10_of_the_share_of_10_Pa_of_this_reactant_that_this_step_alone_would_split_at_equilibrium": -19.4}}}], "these_channels_together": {"conditions": "10 Pa of the vapour in 100 Pa of N2. In ωB97M-V at 300 °C the fastest is NbF4 → NbF3 + F, which has only a ceiling. It's for single molecules, with no oligomer counted.", "fastest_of_them_at_300_°C": "the same in every method", "log10_of_the_ceiling_on_the_forward_rate_per_s": {"100 °C": {"ωB97M-V": -59.8, "PBE0-D3(BJ)": -58.6, "r²SCAN-D4": -61.7, "ωB97M(2)": -59.7, "CCSD(T)": -59.3}, "200 °C": {"ωB97M-V": -43.6, "PBE0-D3(BJ)": -42.7, "r²SCAN-D4": -45.1, "ωB97M(2)": -43.5, "CCSD(T)": -43.3}, "300 °C": {"ωB97M-V": -33.2, "PBE0-D3(BJ)": -32.4, "r²SCAN-D4": -34.4, "ωB97M(2)": -33.1, "CCSD(T)": -32.9}, "400 °C": {"ωB97M-V": -26.0, "PBE0-D3(BJ)": -25.3, "r²SCAN-D4": -26.9, "ωB97M(2)": -25.9, "CCSD(T)": -25.7}}, "spread_across_methods_in_powers_of_ten": {"100 °C": 3.0, "200 °C": 2.4, "300 °C": 1.9, "400 °C": 1.6}, "°C_at_which_the_ceiling_on_the_forward_rate_reaches_0.01_per_s": {"ωB97M-V": "over 800", "PBE0-D3(BJ)": "over 800", "r²SCAN-D4": "over 800", "ωB97M(2)": "over 800", "CCSD(T)": "over 800"}, "°C_at_which_NbF4 → NbF3 + F_alone_would_split_1%_of_10_Pa_of_its_reactant_at_equilibrium": {"ωB97M-V": "over 800", "PBE0-D3(BJ)": "over 800", "r²SCAN-D4": "over 800", "ωB97M(2)": "over 800", "CCSD(T)": "over 800"}}, "species": [{"species": "NbF4", "spin_in_ωB97M-V": "doublet", "spins_relaxed_in_DFT": ["doublet"], "in_PBE0-D3(BJ)": {"ligands": [{"ligand": "F", "count": 4, "distances_Å": {"Nb–F": [1.856]}, "summed_bond_order": 0.85, "intrinsic_charge_e": -0.47}], "centre's_charge_e": {"intrinsic": 1.89, "Bader": 2.62}, "dipole_moment_D": 0.0, "highest_filled_level_eV": -6.53, "orbital_gap_eV": 3.97, "zero_point_energy_kJ_per_mol": 21.6, "entropy_at_298_K_J_per_mol_K": 336, "atoms_Å": "Nb 0.000 0.000 0.000; F -0.078 0.655 1.735; F 1.335 1.085 -0.698; F -1.242 0.085 -1.377; F -0.014 -1.825 0.340"}}, {"species": "NbF3", "spin_in_ωB97M-V": "triplet", "spins_relaxed_in_DFT": ["singlet", "triplet"], "other_low_spins'_electronic_energies_over_it_kJ_per_mol": {"broken-symmetry singlet": {"ωB97M-V": 6.4, "PBE0-D3(BJ)": 15.4, "r²SCAN-D4": 9.3, "ωB97M(2)": 10.4}}, "in_PBE0-D3(BJ)": {"ligands": [{"ligand": "F", "count": 2, "distances_Å": {"Nb–F": [1.878]}, "summed_bond_order": 0.82, "intrinsic_charge_e": -0.51}, {"ligand": "F", "count": 1, "distances_Å": {"Nb–F": [1.853]}, "summed_bond_order": 0.86, "intrinsic_charge_e": -0.48}], "centre's_charge_e": {"intrinsic": 1.49, "Bader": 2.05}, "atoms_Å": "Nb 0.000 0.000 0.000; F 1.339 0.915 -0.945; F 0.089 -1.701 0.730; F -1.451 1.191 0.042"}}, {"species": "F", "spin_in_ωB97M-V": "doublet"}], "relaxed_again_in_plane_waves": {"method": "From the same search, relaxed in rev-vdW-DF2 with the spin held, and with vibrations by finite differences. Its entropy is harmonic, at 1 bar, with softer modes raised to 50 cm⁻¹.", "species": [{"species": "NbF4", "in_rev-vdW-DF2": {"spin": "doublet", "entropy_at_298_K_J_per_mol_K": 338, "wavenumbers_cm⁻¹_(imaginary_as_negative)": "151 156 157 166 204 640 662 689 689"}}]}, "notes_on_the_results": {"doubts": ["In ωB97M-V the broken-symmetry singlet of NbF3 is only 6 kJ/mol higher, which is too little to be sure of its spin."]}, "run_times": ["search over shapes, conformers and spins, with the learned potential OrbMol-v2, 2 runs (4 to 5 atoms): 19 to 38 s each on 4 vCPUs (Intel Xeon).", "rev-vdW-DF2 relaxations and vibrations in plane waves, in the DFT code (5 atoms): 1,178 s on 8 vCPUs (AMD EPYC).", "single points in four functionals in plane waves, in the DFT code, 4 runs (1 to 5 atoms): 52 to 116 s each on 8 vCPUs (AMD EPYC).", "PBE0-D3(BJ) relaxations and vibrations, in the DFT code, 3 runs (1 to 5 atoms): 5 to 1,033 s each on 4 vCPUs (AMD EPYC).", "single points in four functionals, with PBE0's charges and bond orders, in the DFT code, 4 runs (1 to 5 atoms): 7 to 121 s each on 4 vCPUs (AMD EPYC).", "survey of the ways to fall apart, with the learned potential OrbMol-v2 (5 atoms): 40 s on 4 vCPUs (Intel Xeon).", "PBE0 single points without and with spin–orbit coupling, in the DFT code, 3 runs (2 to 5 atoms): 4 to 37 s each on 4 vCPUs (AMD EPYC).", "CCSD(T) in a triple-zeta basis, and MP2 in a quadruple-zeta one, in the DFT code, 2 runs (4 to 5 atoms): 78 to 154 s each on 8 vCPUs (AMD EPYC).", "CCSD(T) in a triple-zeta basis, and MP2 in a quadruple-zeta one, in the DFT code (1 atoms): 4 s on 4 vCPUs (AMD EPYC)."]}